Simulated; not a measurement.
{"formula": "Ga2GeTe4", "space_group": "I-42m", "property": "relaxed structure and formation energy", "method": {"name": "r²SCAN+rVV10", "program": "dft"}, "notes": ["A learned potential took the relaxation's first steps, and DFT finished it. No distortion of lower symmetry was looked for, except any that an order of spins or orbitals brings, so the crystal may be unstable against one.", "The values with spin–orbit coupling rest on a further run, with no atom moved. All the others leave it out.", "The hull is built from a list of measured and predicted phases of these elements, in the same method. Most of those were relaxed by a learned potential and then loosely by DFT, which in a few left the potential's cell as it was.", "The formation energy is relative to α-Ga, diamond Ge and trigonal Te.", "Our list of phases has no other structure of this formula, so none was compared."], "caution": "Some of these results are doubtful; see the notes after them.", "structure": {"cell": {"a": 5.954, "c": 12.863}, "sites": [["Ga", "4d", 0, 0.5, 0.25], ["Ge", "2a", 0, 0, 0], ["Te", "8i", 0.2173, 0.2173, 0.3736]], "relaxed_in": "r²SCAN+rVV10", "before_relaxation": {"source": "a calculated one from the Alexandria database", "space_group": "I-42m", "cell": {"a": 6.034, "c": 13.178}, "sites": [["Ga", "4d", 0, 0.5, 0.25], ["Ge", "2a", 0, 0, 0], ["Te", "8i", 0.2191, 0.2191, 0.373]]}}, "values": {"formation_energy_eV_per_atom": -0.16, "energy_above_hull_meV_per_atom": 132, "cohesive_energy_eV_per_atom": 3.04, "band_gap_eV": 0.0, "states_at_fermi_level_per_eV_per_atom": 0.09, "unenhanced_sommerfeld_coefficient_mJ_per_K2_per_mol_of_atoms": 0.21, "density_g_per_cm3": 5.26, "volume_Å3_per_atom": 32.58, "magnetic_order": "none", "formation_energy_with_spin_orbit_eV_per_atom": -0.155, "band_gap_with_spin_orbit_eV": 0.0, "states_at_fermi_level_with_spin_orbit_per_eV_per_atom": 0.11, "dimensions_of_bonding": 3, "is_polar": false, "nearest_neighbours_Å": {"Ga–Te": 2.65, "Ge–Te": 2.88}, "neighbours": {"Ga": "4 Te at 2.65 Å [GaTe₄ tetrahedron]", "Ge": "4 Te at 2.88 Å [GeTe₄ tetrahedron]", "Te": "2 Ga at 2.65 Å and 1 Ge at 2.88 Å"}, "lowest_mixture_of_other_formulas": [{"formula": "Ga2Te3", "space_group": "Cc", "share_of_atoms": 0.714, "formation_energy_eV_per_atom": -0.382, "structure_is_from": "the Materials Project"}, {"formula": "GeTe", "space_group": "R-3m", "share_of_atoms": 0.286, "formation_energy_eV_per_atom": -0.069, "structure_is_from": "Alexandria"}], "energy_above_that_mixture_meV_per_atom": 132}, "notes_on_the_results": {"notes": ["The states at the Fermi level are averaged over about 0.1 eV. Its bands overlap so little that this average may be what gives it most of them, so they and the Sommerfeld coefficient are only rough.", "Through its 4 Te, Ga shares corners with 4 Ga (Ga–Te–Ga 105°) and 4 Ge. Through its 4 Te, Ge shares corners with 8 Ga.", "No moments survive from a start with parallel spins.", "It has no gap, as the valence and conduction bands overlap, by at least 0.11 eV.", "With spin–orbit coupling it has no gap, as the valence and conduction bands overlap by at least 0.09 eV. Without it there is none, as they overlap by at least 0.11 eV. The two overlaps come from different k-points, so a change in them needn't all be the coupling's.", "Its bands, in r²SCAN+rVV10, touch or overlap only slightly, and that functional can close a real gap."], "on_the_method": {"known_error": "On compounds with a large volume per atom in our tests, it missed measured formation enthalpies by 0.06 eV per atom and volumes by 1.7% on average. Its competing phases and elements may have used any of our builds. Put on one zero, their energies agreed within 0.13 meV per atom in nine of ten, but about one magnetic run in fifty ended in another state."}}, "run_times": {"relaxation_and_ground_state": ["The learned potential PET-MAD, first guess at the structure, which DFT may not use (7 atoms): 13 s on 4 vCPUs (Intel Xeon).", "r²SCAN+rVV10 single point, 4 runs (7 atoms): from 15 s (147 k-points, light settings) to 26 s (392 k-points) on 4 vCPUs (Intel Xeon), summing to 85 s.", "r²SCAN+rVV10 relaxation (7 atoms, 75 k-points, 10 steps): 26 s on 4 vCPUs (Intel Xeon).", "r²SCAN+rVV10 relaxation (7 atoms, 200 k-points, 6 steps): 9 s on 16 vCPUs (Intel Xeon).", "r²SCAN+rVV10 single point with band energies, 2 runs (7 atoms, 200 k-points): 6 s (bands at 111 k-points) and 27 s (bands at 302 k-points) on 16 vCPUs.", "r²SCAN+rVV10 single point with band energies (7 atoms, 200 k-points, bands at 8 k-points): 17 s on 4 vCPUs (Intel Xeon).", "r²SCAN+rVV10 single point with density of states (7 atoms, 75 k-points, 600-point k-mesh for the density of states): 31 s on 4 vCPUs (Intel Xeon).", "r²SCAN+rVV10+SOC single point with density of states (7 atoms, 75 k-points, 600-point k-mesh for the density of states): 15 s on 16 vCPUs (AMD EPYC).", "r²SCAN+rVV10+SOC single point with band energies (7 atoms, 75 k-points, bands at 8 k-points): 7 s on 16 vCPUs (Intel Xeon).", "Together these used 29 vCPU-minutes."]}}